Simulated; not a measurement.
{"formula": "MnAl12", "space_group": "Im-3", "property": "surface energy and work function", "of": {"face": "(1 0 0)", "termination": "4 Al, with MnAl4 at 1.43 Å beneath it as cut"}, "method": {"name": "r²SCAN on a slab", "program": "dft", "known_error": "In our r²SCAN tests on four faces of Fe and Ni, work functions were 0.25 to 1.0 eV too low, and Fe's mean surface energy matched measurement; other magnets' are untested."}, "notes": ["The slab was started in the crystal's magnetic order, and no other was tried at the face.", "The surface stress is rough: in our test on one face of a metal, it went from 0.8 to 1.9 N/m with the mesh and the thickness.", "The moments are sizes, for each element's outermost atoms, however deep those lie. Each is within a sphere whose radius is about 0.4 of its atom's shortest bond, so a change in that bond at the face changes the value by that alone.", "The cut breaks 43.2 Al–Al (2.76 to 2.80 Å) and 7.2 Mn–Al (2.66 Å) bonds per nm², for the two new faces together.", "The slab is bare and stoichiometric. A learned potential (PET-OMat) chose its cut and starting positions, from which r²SCAN relaxed it. A reconstruction may have been missed, and no other thickness was tried.", "The remaining notes are on the crystal's structure and ground state.", "r²SCAN can give a metal moments that are too large, or that the real one lacks, and can choose the wrong order."], "structure": {"cell": {"a": 7.457}, "sites": [["Mn", "2a", 0, 0, 0], ["Al", "24g", 0, 0.1868, 0.3042]], "relaxed_in": "r²SCAN", "starting_structure": "a calculated one from the Materials Project", "slab": {"atoms": 52, "thickness_A": 14.9, "surface_cell": {"a": 7.46, "b": 7.46, "gamma": 90.0}}}, "values": {"surface_energy_J_per_m2": 1.21, "work_function_eV": 4.02, "tensile_surface_stress_averaged_over_directions_N_per_m": 0.8, "outer_atoms_move_out_from_slab_middle_A": {"Al": -0.16}, "moment_within_spheres_of_topmost_atoms_μB": {"Mn": 2.76}, "their_moment_within_spheres_in_the_crystal_μB": {"Mn": 2.09}}, "ground_state": {"method": "r²SCAN", "program": "dft", "energy_above_hull_meV_per_atom": 3, "magnetic_order": "antiferromagnetic"}, "run_times": {"this_property": ["The learned potential PET-OMat, first guess at the structure, which DFT may not use (26 atoms): 10 s on 4 vCPUs (AMD EPYC).", "The learned potential PET-OMat, screening and relaxations of candidate slabs, 6 runs: from 10 s (at most 96 atoms) to 3.2 min (at most 200 atoms, 4 faces) on 16 vCPUs (AMD EPYC), summing to 8.0 min.", "r²SCAN relaxation in a fixed cell, 3 runs (spin-polarised, cell with vacuum, 4 steps): from 2.3 min (52 atoms, 20 k-points) to 13 min (130 atoms, 10 k-points) on 16 vCPUs (AMD EPYC), summing to 22 min.", "r²SCAN single point (130 atoms, 24 k-points, spin-polarised, cell with vacuum): 6.5 min on 32 vCPUs (AMD EPYC).", "r²SCAN single point, 5 runs (spin-polarised): from 51 s (26 atoms, 624 k-points) to 5.0 min (52 atoms, 48 k-points, cell with vacuum) on 16 vCPUs, summing to 12 min.", "Together these used 15 vCPU-hours.", "These runs were for 3 cuts of its faces together."]}}